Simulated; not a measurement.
{"formula": "Ca6TeS4", "space_group": "Cmcm", "property": "band gap", "method": {"name": "HSE06, without phonons or spin–orbit coupling", "program": "dft", "known_error": "In our tests HSE06 left no gap in two magnets that are measured to have one of about 1 eV or more."}, "notes": ["The calculation keeps the crystal's symmetry, so it could miss a gap that needs orbitals or charges to order, or atoms to pair.", "The remaining notes are on the crystal's structure and ground state.", "r²SCAN+rVV10 can give a metal moments that are too large, or that the real one lacks, and can choose the wrong order."], "caution": "The crystal's structure or ground state is in some doubt; see the notes after the results.", "structure": {"cell": {"a": 4.076, "b": 13.34, "c": 20.496}, "sites": [["Ca", "4a", 0, 0, 0], ["Ca", "4c", 0, 0.1579, 0.25], ["Ca", "8f", 0, 0.2722, 0.5804], ["Ca", "8f", 0, 0.4643, 0.1602], ["Te", "4c", 0, 0.837, 0.25], ["S", "8f", 0, 0.0956, 0.1221], ["S", "8f", 0, 0.3635, 0.0434]], "relaxed_in": "r²SCAN+rVV10", "starting_structure": "a calculated one from the Alexandria database"}, "values": {"band_gap_eV": 0.0}, "ground_state": {"method": "r²SCAN+rVV10", "program": "dft", "energy_above_hull_meV_per_atom": 85, "band_gap_eV": 0.0, "band_gap_with_spin_orbit_eV": 0.0, "magnetic_order": "ferromagnetic", "kind_of_order_is_decided_in_this_method": false}, "notes_on_the_results": {"notes": ["Neither spin has a gap at the Fermi level in HSE06.", "The remaining notes are on the crystal's structure and ground state.", "The magnetic order is undecided, since a rougher run with opposed spins, which are slight within the atomic spheres, ended near or below parallel spins and wasn't followed up."]}, "run_times": {"this_property": ["HSE06 single point with band energies (22 atoms, 20 k-points, bands at 7 k-points, spin-polarised): 67 s on 32 vCPUs (Intel Xeon)."]}}